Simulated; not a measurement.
{"property": "XPS core-level shifts at a defect", "host": "rutile SnO₂", "formula": "SnO2", "space_group": "P4_2/mnm", "defect": "Al on a site of Sn next to Ta on a site of Sn", "symbol": "Al_Sn–Ta_Sn(0)", "charge": 0, "series": ["Core-level shifts of Al in rutile SnO₂", "Core-level shifts of Ta in rutile SnO₂", "Core-level shifts of the host's atoms around a guest on a site of Sn next to Ta on a site of Sn in rutile SnO₂"], "method": "Every value is calculated by DFT, and not measured, in the plane-wave PAW program VASP 6.6.1. The cell has 120 sites, on a lattice from r²SCAN in our DFT code, with one mean-value k-point, a cutoff of 410 eV and the PAW files Al_GW, O, Sn_d and Ta_pv. The start is the lowest state of this charge in an earlier search of many sites, shapes and spins, in r²SCAN and HSE06. Its relaxation is in the meta-GGA r²SCAN, as a closed shell. That state's bonds, charges and core levels are used to choose at most three atoms, within 5.5 Å of the defect. On that structure, r²SCAN, the screened hybrid HSE06 and the GGA PBEsol give each one's binding energy as the difference of two total energies (ΔSCF), without and with a whole core hole. Its electron leaves the cell, the valence electrons relax, and the atoms and the other core electrons are held. The hole has no spin, and there is no spin–orbit coupling. Such an energy holds a constant of the PAW file, so only its shift is given, from a reference in the same supercell. Our own code aligns each cell with the perfect one by its far atoms' core levels, and takes out the potential of a charged defect's images, as Kumagai and Oba's point charges (Phys. Rev. B 89, 195205) in the crystal's calculated static permittivity. Bader charges are from critic2, with the smooth valence density summed in the whole density's basins, so they can differ from all-electron ones. The warm-ups start from neutral atoms' density, which in a charged cell draws a harmless warning from VASP's mixer (BRMIX).", "definitions": "A positive shift is to a higher binding energy. It's that between two peaks of one sample, with one Fermi level, in the limit of few defects. A defect that moves the Fermi level also moves all the peaks together, which isn't counted. A charged defect's own potential is counted, with no screening by free carriers or by a nearby defect of the other sign. The initial-state part is from the Kohn–Sham core level in the ground state, and the screening part is the rest, which is negative where the electrons screen the hole better than at the reference. The final state is the one that an SCF with a closed shell reached, and there are no satellites, widths or intensities. Few atoms lie beside a dilute defect, so a shift doesn't show that its peak could be seen. A small v is a vacancy.", "lab_check": "This method missed its lab check, whose mark was a mean miss of 25%. On 36 shifts of a host's atom with one or two known bonds changed, r²SCAN's mean miss was 0.63 eV, or 56% of the measured shifts' mean size (59% in HSE06 and 52% in PBEsol). Of the 34 that were measured at 0.3 eV or more, it gave 33 the right sign and 1 almost no shift, but it gave the smaller shift of Si–H in silicon the wrong sign. All are lines of O, C, Si, Ge or As, so no metal's line was checked, and none was measured at a lone defect in a bulk crystal. They are of the same bond at a surface, at an interface or in a film, where its strain, screening and charge differ. Our shift was too large in 13 of the 14 where our defect was charged (mostly O–H), and too small in 15 of the 22 where it was neutral. On 6 shifts between two forms of a guest, mostly in heavily doped or implanted samples, r²SCAN's mean miss was 2.55 eV (89%), with every sign right. Most of that miss is from two shifts in SiO₂ between forms of opposite charge, which it made about 2.5 times too large.", "known_error": "In our tests in r²SCAN, a cell about twice as large moved 35 shifts at 16 charged defects by a mean 0.02 eV (1.5% of their mean size) and at most 0.08, and 12 shifts at 6 neutral ones by a mean 0.04 eV (6%) and at most 0.15, at a deep defect in silicon. A cutoff of 600 eV with harder PAW files for the light elements moved 20 shifts by a mean 0.01 eV (0.7%). Like atoms' core levels in the perfect cells differ by up to 0.04 eV, and mostly by under 0.01, so a shift of under 0.1 eV means little. Searching 61 defects again, with three times the random moves, found a lower state at 7 of their 183 stable charges (4%).", "notes": ["In our tests on a few gas molecules, the frozen core of this PAW file for Al put two Al 2p shifts a mean 0.15 eV (12%) off all-electron ΔSCF's in PySCF.", "In our test on one pair of gas molecules, the frozen core of this PAW file for Ta made the Ta 4f shift 16% larger than all-electron ΔSCF's in PySCF."], "lines": [{"line": "Al 2p", "atom": "Al1", "which": "the defect's own Al", "neighbours_in_r²SCAN": "6 O at 1.91 to 2.08 Å", "Bader_charge_in_r²SCAN_e": 2.53, "against": "the line of Al_Sn(-1) in the same crystal", "shift_eV": {"r²SCAN": 0.73, "HSE06": 0.74, "PBEsol": 0.7}, "agreement_between_methods": "The three methods agree on the sign. They span 0.04 eV, or 6% of their mean size.", "parts_in_r²SCAN_eV": {"initial_state": 0.75, "screening": -0.02}, "alignment_and_images_included_in_r²SCAN_eV": 0.23, "reference_sites_in_r²SCAN": [{"neighbours": "6 O at 1.95 to 1.97 Å", "Bader_charge_e": 2.53}]}, {"line": "Ta 4f", "atom": "Ta2", "which": "the defect's own Ta", "neighbours_in_r²SCAN": "6 O at 1.95 to 2.07 Å", "Bader_charge_in_r²SCAN_e": 2.97, "against": "the line of Ta_Sn(+1) in the same crystal", "shift_eV": {"r²SCAN": -0.45, "HSE06": -0.47, "PBEsol": -0.42}, "agreement_between_methods": "The three methods agree on the sign. They span 0.05 eV, or 11% of their mean size.", "parts_in_r²SCAN_eV": {"initial_state": -0.48, "screening": 0.03}, "alignment_and_images_included_in_r²SCAN_eV": -0.42, "reference_sites_in_r²SCAN": [{"neighbours": "6 O at 2.00 to 2.01 Å", "Bader_charge_e": 2.98}]}, {"line": "O 1s", "atom": "O8", "which": "the O whose bonds the defect changes most, or one of several such, which is on or near a site of its own, 1.9 Å from the nearest part of the defect", "neighbours_in_r²SCAN": "1 Ta at 1.95 Å, 1 Al at 2.08 Å and 1 Sn at 2.10 Å", "Bader_charge_in_r²SCAN_e": -1.3, "against": "the line of O in the perfect crystal", "shift_eV": {"r²SCAN": 0.05, "HSE06": 0.05, "PBEsol": 0.06}, "agreement_between_methods": "The three methods agree that it's within 0.1 eV of zero. They span 0.01 eV.", "parts_in_r²SCAN_eV": {"initial_state": 0.13, "screening": -0.08}, "alignment_and_images_included_in_r²SCAN_eV": -0.2, "reference_sites_in_r²SCAN": [{"neighbours": "3 Sn at 2.06 to 2.07 Å", "Bader_charge_e": -1.29}]}], "structure_in_r²SCAN": {"shape": "One Al lies on a 6-fold site of Sn, with 6 O at 1.91 to 2.08 Å. One Ta lies on a 6-fold site of Sn, with 6 O at 1.95 to 2.07 Å. Those two atoms are 3.14 Å apart.", "largest_force_eV_per_Å": 0.02, "triplet_above_the_closed_shell_at_this_structure_and_k_point_eV": 2.64, "nearest_and_most_shifted_atoms": {"columns": "atom, x, y and z (Å from the defect's middle), Bader charge (e), and initial-state shift (eV; Al 2p, O 1s, Sn 3d and Ta 4f) from its own site in the perfect crystal, or for one of the defect's own atoms from its reference", "rows": ["Al1 0.000 0.000 1.570 +2.53 +0.75", "Ta2 0.000 0.000 -1.570 +2.97 -0.48", "O3 -0.888 0.893 3.008 -1.38 -0.48", "O4 0.889 -0.893 3.009 -1.38 -0.48", "O5 1.372 1.371 1.490 -1.36 -0.37", "O6 -1.372 -1.371 1.490 -1.36 -0.37", "O7 -0.888 0.891 -0.085 -1.30 +0.13", "O8 0.888 -0.890 -0.084 -1.30 +0.13", "O9 1.418 1.413 -1.688 -1.27 +0.29", "O10 -1.418 -1.413 -1.688 -1.27 +0.29", "O11 0.898 -0.904 -3.195 -1.28 +0.08", "O12 -0.898 0.904 -3.195 -1.28 +0.08", "Sn13 0.000 0.000 4.653 +2.56 -0.09", "Sn14 0.000 0.000 -4.878 +2.57 +0.18", "O15 3.299 -1.460 -1.685 -1.29 +0.01", "O16 -3.300 1.460 -1.685 -1.29 +0.01"]}, "references": {"Al_Sn(-1)": "One Al lies on a 6-fold site of Sn, with 6 O at 1.95 to 1.97 Å.", "Ta_Sn(+1)": "One Ta lies on a 6-fold site of Sn, with 6 O at 2.00 to 2.01 Å."}, "primitive_cell_Å": ["0.0000 0.0000 3.2007", "4.7596 0.0000 0.0000", "0.0000 4.7596 0.0000"], "supercell_matrix": [[-2, 2, -1], [2, -1, -2], [-2, -2, 1]], "nearest_image_Å": 12.4}, "run_times": ["r²SCAN relaxation in VASP, with core levels and a triplet's single point, 3 runs (120 atoms): 501 to 1,060 s each on 16 vCPUs (AMD EPYC).", "r²SCAN relaxation of the perfect cell in VASP, with core levels (120 atoms): 275 s on 16 vCPUs (AMD EPYC).", "r²SCAN single point in VASP, and its Bader charges in critic2, 4 runs (120 atoms): 169 to 314 s each on 16 vCPUs (AMD EPYC, Intel Xeon).", "r²SCAN single points without a core hole and with each, in VASP, from a semilocal warm-up, 4 runs (120 atoms): 355 to 867 s each on 16 vCPUs (AMD EPYC, Intel Xeon).", "HSE06 single point without a core hole, in VASP, from a semilocal warm-up, 4 runs (120 atoms): 693 to 1,136 s each on 16 vCPUs (AMD EPYC, Intel Xeon).", "HSE06 single point with a core hole, in VASP, from a semilocal warm-up, 6 runs (120 atoms): 705 to 1,046 s each on 16 vCPUs (AMD EPYC).", "PBEsol single points without a core hole and with each, in VASP, from a semilocal warm-up, 4 runs (120 atoms): 293 to 383 s each on 16 vCPUs (AMD EPYC).", "PBEsol single point without a core hole, in VASP, from a semilocal warm-up (120 atoms): 95 s on 16 vCPUs (Intel Xeon)."]}